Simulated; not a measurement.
{"formula": "C24H26N4Ni2O16", "space_group": "P-1", "property": "electric field gradients and quadrupole couplings", "method": {"name": "r²SCAN+rVV10", "program": "our DFT code", "known_error": "In our tests on 74 crystals, none a known magnet or with a U, 83 quadrupole couplings lay typically 10% from the measured ones, but small ones can be far off, and in four salts with nearly degenerate d orbitals Fe's Mössbauer splittings were mostly 1.6 to 3 times too large."}, "notes": ["The gradients are for atoms at rest. Vzz is the tensor's principal value of largest size. A coupling is the size of eQVzz/h, for the isotope's tabulated quadrupole moment Q (Stone, IAEA, INDC(NDS)-0833, 2021). A site's number counts its element's sites in the structure's order.", "The gradient at Ni is less sure than the known error says. In our repeats of gradients over 0.3 × 10²¹ V/m² that passed our other checks, our DFT code's and VASP's sizes differed by over a quarter at 17 of 48 sites of Ni and 12 of 44 of Ir, against 4% of all others.", "The gradients are those of the magnetic state, whose order, uneven filling of the orbitals or slight distortion can give a site a gradient or an asymmetry that the structure's symmetry forbids. Where it makes a site's atoms differ, the largest is given. An NQR line leaves out the hyperfine field of that order, which would split it.", "Our tests had no ²H, and no ¹⁴N in a molecule. Where water or a CH₃, NH₃ or NH₄ group turns, a measured coupling is an average, and can be far smaller.", "The remaining notes are on the crystal's structure and ground state.", "Without a U, the gap in r²SCAN+rVV10 of a compound with moments on an open d shell can be several times too narrow.", "r²SCAN+rVV10 can choose the wrong magnetic order, or give one to a crystal that really has none."], "caution": "Some of these results are doubtful; see the notes after them.", "structure": {"cell": {"a": 7.53, "b": 10.08, "c": 10.686, "alpha": 105.96, "beta": 105.54, "gamma": 109.29}, "sites": [["N", "2i", 0.0751, 0.2577, 0.2061], ["N", "2i", 0.3969, 0.9107, 0.6601], ["H", "2i", 0.0223, 0.3835, 0.7067], ["H", "2i", 0.0788, 0.049, 0.7445], ["H", "2i", 0.1362, 0.8937, 0.3447], ["H", "2i", 0.1904, 0.5857, 0.9557], ["H", "2i", 0.1985, 0.5725, 0.483], ["H", "2i", 0.1649, 0.2684, 0.9363], ["H", "2i", 0.3577, 0.9884, 0.8467], ["H", "2i", 0.3733, 0.3325, 0.9138], ["H", "2i", 0.4056, 0.8329, 0.4631], ["H", "2i", 0.4121, 0.5951, 0.7122], ["H", "2i", 0.4018, 0.5225, 0.1163], ["H", "2i", 0.4528, 0.3662, 0.7283], ["H", "2i", 0.4475, 0.3072, 0.1239], ["Ni", "2i", 0.3653, 0.127, 0.2469], ["C", "2i", -0.0045, 0.4847, 0.7317], ["C", "2i", 0.0546, 0.7247, 0.8974], ["C", "2i", 0.0815, 0.9806, 0.5335], ["C", "2i", 0.0885, 0.5956, 0.8692], ["C", "2i", 0.1269, 0.4914, 0.3737], ["C", "2i", 0.1475, 1.0047, 0.6767], ["C", "2i", 0.1581, 0.8575, 0.0395], ["C", "2i", 0.1641, 0.3624, 0.3435], ["C", "2i", 0.1768, 0.9168, 0.456], ["C", "2i", 0.2963, 0.338, 0.4605], ["C", "2i", 0.304, 0.9694, 0.7356], ["C", "2i", 0.3306, 0.8833, 0.5217], ["O", "2i", 0.0987, 0.8428, 0.1359], ["O", "2i", 0.1002, 0.1328, 0.1648], ["O", "2i", 0.302, 0.9753, 0.0534], ["O", "2i", 0.318, 0.4112, 0.5833], ["O", "2i", 0.3132, 0.3334, 0.9859], ["O", "2i", 0.3785, 0.2491, 0.433], ["O", "2i", 0.4781, 0.6316, 0.1789], ["O", "2i", 0.4698, 0.6965, 0.7888]], "relaxed_in": "r²SCAN+rVV10", "starting_structure": "a measured one from the Crystallography Open Database"}, "values": {"sites": {"N1": {"Vzz_1e21_V_per_m2": 4.11, "asymmetry": 0.51, "Vzz_axis": "towards a neighbouring O", "isotope": "14N", "quadrupole_coupling_size_MHz": 2.03, "highest_NQR_line_MHz": 1.78}, "N2": {"Vzz_1e21_V_per_m2": -6.4, "asymmetry": 0.21, "Vzz_axis": "at 59° to its shortest bond (to C)", "isotope": "14N", "quadrupole_coupling_size_MHz": 3.16, "highest_NQR_line_MHz": 2.54}, "H1": {"Vzz_1e21_V_per_m2": 2.88, "asymmetry": 0.06, "isotope": "2H", "quadrupole_coupling_size_MHz": 0.199, "highest_NQR_line_MHz": 0.152}, "H2": {"Vzz_1e21_V_per_m2": 2.83, "asymmetry": 0.07, "isotope": "2H", "quadrupole_coupling_size_MHz": 0.196, "highest_NQR_line_MHz": 0.15}, "H3": {"Vzz_1e21_V_per_m2": 2.75, "asymmetry": 0.06, "isotope": "2H", "quadrupole_coupling_size_MHz": 0.19, "highest_NQR_line_MHz": 0.146}, "H4": {"Vzz_1e21_V_per_m2": 2.81, "asymmetry": 0.06, "isotope": "2H", "quadrupole_coupling_size_MHz": 0.194, "highest_NQR_line_MHz": 0.148}, "H5": {"Vzz_1e21_V_per_m2": 2.88, "asymmetry": 0.05, "isotope": "2H", "quadrupole_coupling_size_MHz": 0.199, "highest_NQR_line_MHz": 0.152}, "H6": {"Vzz_1e21_V_per_m2": 3.3, "asymmetry": 0.14, "isotope": "2H", "quadrupole_coupling_size_MHz": 0.228, "highest_NQR_line_MHz": 0.179}, "H7": {"Vzz_1e21_V_per_m2": 2.67, "asymmetry": 0.07, "isotope": "2H", "quadrupole_coupling_size_MHz": 0.184, "highest_NQR_line_MHz": 0.141}, "H8": {"Vzz_1e21_V_per_m2": 2.93, "asymmetry": 0.15, "isotope": "2H", "quadrupole_coupling_size_MHz": 0.202, "highest_NQR_line_MHz": 0.159}, "H9": {"Vzz_1e21_V_per_m2": 2.74, "asymmetry": 0.06, "isotope": "2H", "quadrupole_coupling_size_MHz": 0.189, "highest_NQR_line_MHz": 0.145}, "H10": {"Vzz_1e21_V_per_m2": 3.44, "asymmetry": 0.12, "isotope": "2H", "quadrupole_coupling_size_MHz": 0.238, "highest_NQR_line_MHz": 0.186}, "H11": {"Vzz_1e21_V_per_m2": 3.47, "asymmetry": 0.13, "isotope": "2H", "quadrupole_coupling_size_MHz": 0.24, "highest_NQR_line_MHz": 0.188}, "H12": {"Vzz_1e21_V_per_m2": 3.57, "asymmetry": 0.12, "isotope": "2H", "quadrupole_coupling_size_MHz": 0.247, "highest_NQR_line_MHz": 0.192}, "H13": {"Vzz_1e21_V_per_m2": 2.96, "asymmetry": 0.12, "isotope": "2H", "quadrupole_coupling_size_MHz": 0.204, "highest_NQR_line_MHz": 0.16}, "Ni": {"Vzz_1e21_V_per_m2": 9.39, "asymmetry": 0.35, "isotope": "61Ni", "quadrupole_coupling_size_MHz": 36.8, "highest_NQR_line_MHz": 18.8}, "C1": {"Vzz_1e21_V_per_m2": 3.34, "asymmetry": 0.05}, "C2": {"Vzz_1e21_V_per_m2": -2.68, "asymmetry": 0.06}, "C3": {"Vzz_1e21_V_per_m2": 3.44, "asymmetry": 0.36}, "C4": {"Vzz_1e21_V_per_m2": 3.2, "asymmetry": 0.24}, "C5": {"Vzz_1e21_V_per_m2": 3.28, "asymmetry": 0.29}, "C6": {"Vzz_1e21_V_per_m2": 3.11, "asymmetry": 0.12}, "C7": {"Vzz_1e21_V_per_m2": 3.29, "asymmetry": 0.03}, "C8": {"Vzz_1e21_V_per_m2": -2.45, "asymmetry": 0.27}, "C9": {"Vzz_1e21_V_per_m2": 3.15, "asymmetry": 0.15}, "C10": {"Vzz_1e21_V_per_m2": 3.15, "asymmetry": 0.12}, "C11": {"Vzz_1e21_V_per_m2": 3.32, "asymmetry": 0.91}, "C12": {"Vzz_1e21_V_per_m2": 3.14, "asymmetry": 0.89}, "O1": {"Vzz_1e21_V_per_m2": -11.0, "asymmetry": 0.63, "isotope": "17O", "quadrupole_coupling_size_MHz": 6.79, "highest_NQR_line_MHz": 1.91}, "O2": {"Vzz_1e21_V_per_m2": 25.9, "asymmetry": 0.37, "isotope": "17O", "quadrupole_coupling_size_MHz": 16.0, "highest_NQR_line_MHz": 4.68}, "O3": {"Vzz_1e21_V_per_m2": -9.2, "asymmetry": 0.92, "isotope": "17O", "quadrupole_coupling_size_MHz": 5.69, "highest_NQR_line_MHz": 1.53}, "O4": {"Vzz_1e21_V_per_m2": -13.1, "asymmetry": 0.54, "isotope": "17O", "quadrupole_coupling_size_MHz": 8.11, "highest_NQR_line_MHz": 2.31}, "O5": {"Vzz_1e21_V_per_m2": -12.2, "asymmetry": 0.8, "isotope": "17O", "quadrupole_coupling_size_MHz": 7.57, "highest_NQR_line_MHz": 2.07}, "O6": {"Vzz_1e21_V_per_m2": -11.9, "asymmetry": 0.79, "isotope": "17O", "quadrupole_coupling_size_MHz": 7.34, "highest_NQR_line_MHz": 2.01}, "O7": {"Vzz_1e21_V_per_m2": -12.8, "asymmetry": 0.88, "isotope": "17O", "quadrupole_coupling_size_MHz": 7.93, "highest_NQR_line_MHz": 2.14}, "O8": {"Vzz_1e21_V_per_m2": -12.5, "asymmetry": 0.74, "isotope": "17O", "quadrupole_coupling_size_MHz": 7.75, "highest_NQR_line_MHz": 2.14}}}, "ground_state": {"method": "r²SCAN+rVV10", "program": "our DFT code", "energy_above_hull_meV_per_atom": 219, "magnetic_order": "antiferromagnetic"}, "notes_on_the_results": {"notes": ["By Löwdin's projections, N1's p orbital along the axis of Vzz holds 1.03 electrons, and the two across it 1.27 each on average; N2's p orbital along the axis of Vzz holds 1.55 electrons, and the two across it 1.20 each on average. These counts move charge from anions to cations, so they compare only between sites with like neighbours, and to about 0.03 electron. In our tests such counts followed large changes of a gradient, but not always those of about 10%.", "Where the asymmetry is near 1, Vzz's sign and axis say little.", "The remaining notes are on the crystal's structure and ground state.", "Its volume ends 7% smaller than in the measured structure from which it began. The calculation leaves out thermal and zero-point expansion."]}, "run_times": {"this_property": ["Our DFT code, r²SCAN+rVV10 single point with electric field gradients (72 atoms, 72 k-points, spin-polarised): 3.9 min on 16 vCPUs (AMD EPYC).", "Our DFT code, r²SCAN+rVV10 single point (72 atoms, 72 k-points, spin-polarised): 5.1 min on 16 vCPUs (AMD EPYC).", "Together these used 2.4 vCPU-hours."]}}